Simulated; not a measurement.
{"formula": "Ba3Nb2O7", "space_group": "I4/mmm", "property": "electric field gradients and quadrupole couplings", "method": {"name": "r²SCAN", "program": "dft", "known_error": "In our tests on 74 crystals, 83 quadrupole couplings of various elements lay typically 10% from the measured ones, and within 25% four times in five, though small ones can be far off."}, "caution": "Some of these results are doubtful; see the notes after them.", "values": {"sites": null}, "structure": {"cell": {"a": 4.093, "c": 21.657}, "sites": [["Ba", "2a", 0, 0, 0], ["Ba", "4e", 0, 0, 0.1857], ["Nb", "4e", 0, 0, 0.405], ["O", "2b", 0, 0, 0.5], ["O", "4e", 0, 0, 0.3095], ["O", "8g", 0, 0.5, 0.095]], "relaxed_in": "r²SCAN", "starting_structure": "a calculated one, made by putting other elements into a structure from the Materials Project or the Crystallography Open Database and relaxing it with the learned potential PET-OMat"}, "ground_state": {"method": "r²SCAN", "program": "dft", "energy_above_hull_meV_per_atom": 0, "magnetic_order": "none"}, "notes_on_the_results": {"notes": ["The gradients are for atoms at rest. Vzz is the tensor's principal value of largest size, in 10²¹ V/m², and η its asymmetry. C_Q is the size of eQVzz/h, for ⁹³Nb, which has spin 9/2 and Q = −320 mb (Stone, IAEA, INDC(NDS)-0833, 2021). A site's number counts its element's sites in the structure's order. None is given as a value, since a gradient at Nb didn't settle.", "The gradient at Nb didn't settle, since its Vzz of about −0.60 changes by 0.21 on a coarser mesh of k-points.", "Vzz at other sites: Ba1 +0.84, Ba2 −4.50, O1 +0.16, O2 −0.01, O3 +0.64.", "At another element's site that isn't called unsure, a coarser mesh of k-points may change the gradient by up to a quarter, or by 0.04 × 10²¹ V/m² where it is small."]}, "run_times": {"this_property": ["r²SCAN single point with electric field gradients (12 atoms, 1,024 k-points): 9 s on 16 vCPUs (AMD EPYC).", "r²SCAN single point with electric field gradients (12 atoms, 576 k-points): 16 s on 4 vCPUs (AMD EPYC).", "Together these used 3.5 vCPU-minutes."]}}